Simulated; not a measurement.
{"formula": "NiV2(PO4)3", "space_group": "P-1", "property": "a calculation that gave no result", "of": {"calculation": "magnetocrystalline anisotropy", "settings": {"functional": "r2SCAN", "self-consistent": false}}, "method": {"name": "magnetocrystalline anisotropy, for the crystal as relaxed in r²SCAN+U (U = 2.4 eV on Ni and 1 eV on V)", "program": "dft"}, "notes": ["The remaining notes are on the crystal's structure and ground state.", "The crystal's structure is within 0.1 Å of space group R-3c.", "In our tests on oxides, the gap in r²SCAN with a U missed measured ones by 0.5 eV on average, and was about as often too wide as too narrow.", "r²SCAN+U can choose the wrong magnetic order, or give one to a crystal that really has none.", "With a U, an order of the d orbitals can distort a crystal far more than it really does."], "structure": {"cell": {"a": 8.34, "b": 8.362, "c": 8.396, "alpha": 61.01, "beta": 61.29, "gamma": 61.26}, "sites": [["Ni", "1a", 0, 0, 0], ["Ni", "1h", 0.5, 0.5, 0.5], ["V", "2i", 0.1426, 0.1386, 0.14], ["V", "2i", 0.3566, 0.3573, 0.357], ["P", "2i", 0.044, 0.7493, 0.4569], ["P", "2i", 0.25, 0.543, 0.9564], ["P", "2i", 0.4563, 0.0433, 0.7485], ["O", "2i", 0.0073, 0.8122, 0.6139], ["O", "2i", 0.0542, 0.9083, 0.2579], ["O", "2i", 0.0914, 0.7414, 0.9465], ["O", "2i", 0.1162, 0.3228, 0.4987], ["O", "2i", 0.1858, 0.3851, 0.9916], ["O", "2i", 0.2445, 0.5873, 0.4364], ["O", "2i", 0.2583, 0.0523, 0.9054], ["O", "2i", 0.3219, 0.4961, 0.1165], ["O", "2i", 0.387, 0.9935, 0.1842], ["O", "2i", 0.4126, 0.5615, 0.7577], ["O", "2i", 0.4404, 0.2429, 0.5857], ["O", "2i", 0.4956, 0.1168, 0.3236]], "relaxed_in": "r²SCAN+U (U = 2.4 eV on Ni and 1 eV on V)", "starting_structure": "a calculated one from the Materials Project"}, "ground_state": {"method": "r²SCAN+U", "program": "dft", "energy_above_hull_meV_per_atom": 20, "magnetic_order": "ferrimagnetic"}, "notes_on_the_results": {"notes": ["The anisotropy is not settled, since the spins' response to spin–orbit coupling comes out unstable. An unstable response may be the method's fault, or the calculated collinear order may be no minimum.", "The remaining notes are on the crystal's structure and ground state.", "The crystal's relaxation began in space group R-3c with 36 atoms in the primitive cell, and didn't keep that symmetry."]}, "run_times": {"this_calculation": ["r²SCAN single point with force-theorem magnetic anisotropy, stopped by an error, 2 runs (36 atoms, 60 k-points, spin-polarised): 3.1 to 10 min each on 16 vCPUs (AMD EPYC).", "r²SCAN single point with force-theorem magnetic anisotropy, stopped by an error (36 atoms, 60 k-points, spin-polarised): 4.2 min on 32 vCPUs (AMD EPYC).", "Together these used 5.8 vCPU-hours."]}}